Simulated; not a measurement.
{"formula": "Mn2TiS4", "space_group": "Cm", "property": "band gap", "method": {"name": "HSE06, without phonons or spin–orbit coupling", "program": "dft", "known_error": "In our tests on 44 magnetic insulators of 3d metals, HSE06 missed the measured gap, mostly an edge of absorption, by 0.7 eV on average, and was usually too wide."}, "notes": ["The least direct gap is taken within one spin.", "HSE06 can hold up moments and open a false gap in a compound that is really a metal, as many with one d electron or a mixed valence are.", "Coordinates of k are in the reciprocal axes of the conventional cell.", "The remaining notes are on the crystal's structure and ground state.", "r²SCAN can give a metal moments that are too large, or that the real one lacks, and can choose the wrong order."], "caution": "The crystal's structure or ground state is in some doubt; see the notes after the results.", "values": {"band_gap_eV": 0.51, "gap_type": "indirect", "valence_top_at": "zone-boundary point k = (0, 0, 0.5)", "conduction_bottom_at": "zone-boundary point k = (1, 0, −0.5)", "least_direct_gap_eV": 0.66, "least_direct_gap_at": "zone-boundary point k = (0, 0, 0.5)"}, "structure": {"cell": {"a": 13.14, "b": 3.52, "c": 6.229, "beta": 117.42}, "sites": [["Mn", "2a", 0, 0, 0], ["Mn", "2a", 0.2598, 0, 0.2814], ["Ti", "2a", 0.5277, 0, 0.5589], ["S", "2a", 0.1451, 0, 0.8146], ["S", "2a", 0.3934, 0, 0.7144], ["S", "2a", 0.6304, 0, 0.3027], ["S", "2a", 0.901, 0, 0.2606]], "relaxed_in": "r²SCAN", "starting_structure": "a calculated one, made by putting other elements into a structure from the Materials Project or the Crystallography Open Database and relaxing it with the learned potential PET-OMat"}, "ground_state": {"method": "r²SCAN", "program": "dft", "energy_above_hull_meV_per_atom": 45, "band_gap_eV": 0.0, "magnetic_order": "ferrimagnetic"}, "notes_on_the_results": {"notes": ["Both edges belong to the spin of the positive moments.", "The structure was relaxed as a metal's, since r²SCAN leaves it no gap.", "The remaining notes are on the crystal's structure and ground state.", "The crystal's relaxation moved far from the starting structure.", "Its opposed Mn moments are equal, as in an antiferromagnet, and it counts as ferrimagnetic only because no symmetry relates their sites.", "The ground state's bands, in r²SCAN, touch or overlap only slightly, and that functional can close a real gap."]}, "run_times": {"this_property": ["HSE06 single point with band energies, 2 runs (7 atoms, 135 k-points, spin-polarised): 62 s (bands at 10 k-points) and 63 s (bands at 5 k-points) on 16 vCPUs (AMD EPYC).", "PBEsol+U single point (7 atoms, 30 k-points, spin-polarised): 6 s on 4 vCPUs (AMD EPYC).", "HSE06 single point (7 atoms, 135 k-points, spin-polarised): 2.7 min on 16 vCPUs (AMD EPYC).", "Together these used 77 vCPU-minutes."]}}